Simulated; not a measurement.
{"material": "amorphous Si₉₄Mg₆ oxynitride with 73% N", "nominal_atomic_percent": {"Mg": 2.48, "N": 42.85, "O": 15.85, "Si": 38.82}, "how_its_cells_were_made": "The learned potential PET-MAD-S 1.6 cooled 6 melts of about 100 atoms (starting temperature 3600 to 4200 K) at 79 to 93 K/ps, with its pressure corrected to DFT's, to 45% of their starting temperature, and then to 300 K in a few ps. VASP, in r²SCAN+rVV10 without spin, then relaxed each glass's atoms and volume at 0 K. Springs kept the hot anions from pairing. So fast a quench leaves more disorder than a real glass has, and the composition may really crystallise or unmix.", "cell": "Number 6 of 6. One cell's values scatter about the glass's.", "atoms_in_the_cell": {"Mg": 3, "N": 42, "O": 16, "Si": 38}, "structure": {"method": "A learned potential's quench, last relaxed in r²SCAN+rVV10 by our DFT code.", "cubic_cell_side_angstrom": 10.349, "positions_angstrom": {"Mg": [[1.81, 7.79, 6.8], [0.79, 7.05, 3.87], [5.55, 0.93, 5.13]], "N": [[6.53, 4.35, 10.18], [8.94, 0.69, 7.65], [7.6, 3.1, 1.58], [4.21, 3.45, 9.45], [2.96, 2.05, 1.61], [0.96, 7.95, 1.25], [8.5, 7.37, 1.19], [2.46, 6.8, 8.38], [9.02, 3.95, 9.38], [2.09, 10.1, 10.3], [6.8, 9.23, 9.48], [4.97, 3.32, 1.85], [2.87, 7.28, 3.37], [4.51, 6.55, 5.35], [0.12, 5.79, 10.14], [3.32, 9.43, 2.22], [3.33, 4.2, 4.19], [7.54, 1.61, 9.43], [6.16, 7.95, 6.96], [4.69, 0.69, 0.04], [6.05, 5.01, 7.57], [1.02, 9.69, 6.98], [4.14, 9.09, 8.55], [9.21, 6.19, 5.23], [9.45, 9.38, 9.97], [7.99, 6.83, 8.85], [0.82, 0.24, 2.03], [9.85, 8.61, 3.83], [6.08, 0.44, 7.14], [1.57, 3.98, 9.16], [5.23, 6.54, 9.33], [0.02, 5.86, 7.68], [1.64, 6.15, 5.47], [7.07, 7.75, 4.18], [3.53, 7.21, 0.53], [5.99, 8.36, 1.42], [0.37, 5.67, 2.53], [10.32, 0.89, 5.12], [0.23, 3.25, 1.36], [9.19, 3.66, 3.94], [5.87, 5.93, 1.91], [2.0, 9.79, 4.46]], "O": [[5.1, 2.89, 6.02], [6.9, 1.62, 3.99], [2.87, 1.47, 8.5], [1.07, 2.9, 3.7], [3.04, 3.81, 6.97], [4.73, 9.18, 4.75], [9.05, 1.18, 2.5], [0.2, 3.73, 6.12], [10.09, 1.43, 10.2], [7.47, 2.82, 6.89], [6.9, 4.63, 5.06], [6.83, 0.48, 1.6], [7.98, 5.68, 2.9], [8.77, 8.85, 6.19], [3.99, 1.86, 4.15], [2.49, 1.72, 6.0]], "Si": [[3.5, 3.01, 5.52], [0.38, 10.01, 3.71], [7.72, 3.15, 10.17], [1.65, 0.39, 5.81], [5.63, 7.73, 5.26], [6.01, 9.9, 0.6], [9.76, 10.07, 6.57], [10.14, 6.66, 1.31], [9.17, 5.61, 8.89], [2.55, 0.41, 1.52], [8.68, 7.89, 4.85], [0.2, 3.93, 10.17], [6.33, 4.31, 1.54], [0.15, 4.06, 2.84], [7.47, 1.66, 2.53], [10.22, 1.61, 1.49], [3.42, 0.14, 9.29], [5.19, 7.0, 0.81], [8.13, 8.18, 10.02], [2.62, 7.87, 1.76], [3.72, 2.97, 2.98], [8.27, 5.03, 4.32], [4.33, 2.38, 0.55], [7.35, 1.4, 7.68], [3.36, 8.94, 3.84], [6.35, 3.87, 6.34], [8.97, 0.59, 9.34], [10.26, 2.7, 4.87], [2.86, 3.11, 8.42], [0.23, 5.41, 6.06], [7.15, 7.1, 2.41], [6.47, 6.64, 8.0], [5.85, 9.35, 7.96], [1.34, 5.69, 8.79], [0.61, 9.42, 0.48], [5.33, 4.69, 9.1], [3.18, 5.92, 4.61], [3.71, 7.49, 9.18]]}}, "density": {"method": "The volume that VASP's r²SCAN+rVV10 gave after the learned potential's quench.", "known_error": "It was 4% from the measured density (root mean square) in 45 oxide glasses and dense films.", "g_per_cm3": 2.97}, "thermal_conductivity": {"method": "Calculated by the harmonic theory of Allen and Feldman, in r²SCAN+rVV10 without spin, by our plane-wave PAW DFT code. That relaxed the cell's atoms again at its volume, to 0.003 eV/Å, and found its force constants by perturbation theory, at 500 eV and Γ. They were interpolated to 4×4×4 wavevectors, with the long-ranged forces of the Born charges. A mode's diffusivity sums its couplings to the others by the heat flux, and we gave that sum's delta function a Gaussian's standard deviation of 1.8 meV, which is four spacings of the lower half of the modes. The modes have Bose–Einstein statistics, and the structure is frozen at every temperature. Anharmonicity, the long free paths of sound waves, any electrons' heat and a film's interfaces are left out.", "known_error": "It usually reads low, and it failed its check on films. For about 55 bulk oxide glasses at room temperature, it gave a median 0.8 of the measured value, and 0.65 to 1.1 for eight in ten. About a quarter of those were measured as diffusivities, which we multiplied by our own heat capacities. For 19 oxide and nitride films the median was 0.8 too, but that range was 0.5 to 1.6, and it predicted the changes between one laboratory's films no better than assuming none. In–Zn and In–Ga–Zn oxides read 0.45 to 0.75, and no oxide of Hf or Zr could be checked. Other temperatures are nearly unchecked, and the cold values can be much lower still, as Si₃N₄'s was at 100 K.", "cautions": ["Some of these results are doubtful; see the notes after them."], "at_300_k_w_per_m_k": 1.29, "along_x_y_and_z_at_300_k_w_per_m_k": [1.28, 1.4, 1.19], "by_temperature_w_per_m_k": {"100 K": 0.484, "150 K": 0.772, "200 K": 0.994, "250 K": 1.16, "300 K": 1.29, "400 K": 1.46, "500 K": 1.57, "600 K": 1.64}, "notes_on_the_results": {"cautions": ["In this cell, halving or doubling the Gaussian changes the value at 100 K by 14%."]}}, "dielectric_response": {"method": "Perturbation theory in r²SCAN+rVV10 by our DFT code, on a shifted 2×2×2 mesh, with the ions' part from the harmonic modes at Γ. One soft mode can dominate that part in a cell.", "known_error": "These weren't themselves checked against measurements. In 356 oxide cells both constants were a median 2% above those of a method in VASP, whose static constant erred by about 25% against measured oxides. That one was 1.6 to 1.8 times too high for five of nine films with much La or Zr, and only 0.4 to 0.6 of the four highest measured constants, those of Nb₂O₅, SrTa₂O₆, LaLuO₃ and a bismuth borate.", "electronic_dielectric_constant": 3.68, "static_dielectric_constant": 8.29, "mean_born_charges_e": {"Mg": 2.06, "N": -2.34, "O": -1.98, "Si": 3.25}}, "run_times": ["r²SCAN+rVV10 relaxation, perturbation theory with a field and Allen–Feldman sums in our DFT code (99 atoms): 304 s on 16 vCPUs (AMD EPYC)."]}